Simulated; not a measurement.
{"material": "Sr(111) on MoC(10−11) (tungsten carbide structure)", "family": "metal films on conducting carbides and nitrides", "design": {"metal": "Sr(111)", "substrate": "MoC(10-11)"}, "interface": "Sr(111) on MoC(10−11) (tungsten carbide structure)", "metal_structure": "fcc", "model": "A clean film on a clean face, at 0 K. It is strained to a common cell with at least six of its atoms to a layer, and never to a smaller one or a multiple of that, even where the two lattices match, so it usually meets the face at many different sites. The work of adhesion is the work to part them, or twice the metal's surface energy if that is less. The contact angle follows from it by the Young–Dupré equation.", "method": "r²SCAN+rVV10 with PAW at 450 eV, in the DFT code. The learned potential PET-MAD searched for the face's reconstruction and the film's placing, and DFT relaxed the lowest that it found, with the ceramic's lower half held and the film's outer layers rigid. There is no dipole correction. Each material's crystal and surface energy, and an insulator's band edges, were calculated once beforehand, and aren't among this design's timed runs.", "check_against_measurements": {"summary": "The work of adhesion was compared with published wetting, mostly read at second hand (Samsonov 1980, Xiao 1996, Nicholas 1998, Frage 2002, and others). Nearly all is of liquid drops, whose works were divided by 0.78, the median ratio of the liquids' measured tensions to the calculated surface energies. Only six pairs on these crystals were scored, too few for a verdict. Changes between Ag, Cu, Co and Ni on TiN were 0.89 J/m² off, against 1.68 for predicting none. The one change of substrate was 2.7 J/m² off, against a single doubtful angle for Co on ZrN, so the least change is supported only for a change of metal. On TiN and TiC, Ag, Cu, Co and Sn came out 0.5 to 1.2 J/m² too high. Pairs that reacted in the laboratory or were disputed were left out, though some are allowed here, such as Co on TiC. The angle was not scored, and the height is unchecked. Those six are all on the rock salt structure. Two that were found later, Cu on Mo₂C and Ag on Ti₂SnC, were missed by 0.1 and 0.2 J/m². The second was calculated to wet fully, so its value is just twice silver's surface energy. The other structures are unchecked, as are films of Sb, Bi and compounds.", "properties": {"work of adhesion": {"bar": "missed, with an error in a change of 1.30 J/m² where at most 0.45 was allowed, on 4 independent changes where 8 were needed", "least_change_taken_as_resolved": "1.5 J/m²"}}}, "work_of_adhesion_J_per_m2": 0.86, "work_to_part_J_per_m2": 1.93, "work_to_part_before_sides_relax_J_per_m2": 1.97, "work_to_part_by_PET_MAD_J_per_m2": 1.79, "given_back_as_sides_relax_J_per_m2": {"film": 0.03, "ceramic": 0.02}, "contact_angle_degrees": 0, "metal_surface_energy_J_per_m2": 0.43, "ceramic_surface_energy_mean_of_both_faces_J_per_m2": 3.87, "first_layer_above_highest_ceramic_atom_angstrom": 2.51, "first_layer_to_nearest_ceramic_atom": {"Sr–C": {"least_angstrom": 2.8, "mean_angstrom": 2.87, "film_atoms": 6, "film_atoms_near_the_least": 6, "near_means_within_angstrom": 0.35}, "Sr–Mo": {"least_angstrom": 3.09, "mean_angstrom": 3.2, "film_atoms": 6, "film_atoms_near_the_least": 6, "near_means_within_angstrom": 0.35}}, "in_the_top_angstrom_of_a_cell_of_the_bare_face": "1 Mo and 1 C", "area_angstrom2": 98.8, "film_principal_strains": [0.0495, -0.0157], "angle_as_laid_between_film_shortest_in_plane_bond_and_face_shortest_repeat_degrees": 0.0, "k_mesh": [3, 2, 1], "crystals": ["MoC is indexed in P-6m2, with a = 2.906 Å, c = 2.815 Å, as DFT relaxed it. It started from the Materials Project's entry mp-2305, which PET-MAD relaxed first."], "structure_relaxed_by_PET_MAD": {"cell_angstrom": [[3.131, -8.136, 0.0], [10.05, 5.424, 0.0], [0.0, 0.0, 31.866]], "elements": ["C", "C", "C", "C", "C", "C", "C", "C", "C", "Mo", "Mo", "Mo", "Mo", "Mo", "Mo", "Mo", "Mo", "Mo", "C", "C", "C", "C", "C", "C", "C", "C", "C", "Mo", "Mo", "Mo", "Mo", "Mo", "Mo", "Mo", "Mo", "Mo", "C", "C", "C", "C", "C", "C", "C", "C", "C", "Mo", "Mo", "Mo", "Mo", "Mo", "Mo", "Mo", "Mo", "Mo", "C", "C", "C", "C", "C", "C", "C", "C", "C", "Mo", "Mo", "Mo", "Mo", "Mo", "Mo", "Mo", "Mo", "Mo", "C", "C", "C", "C", "C", "C", "C", "C", "C", "Mo", "Mo", "Mo", "Mo", "Mo", "Mo", "Mo", "Mo", "Mo", "Sr", "Sr", "Sr", "Sr", "Sr", "Sr", "Sr", "Sr", "Sr", "Sr", "Sr", "Sr", "Sr", "Sr", "Sr", "Sr", "Sr", "Sr", "Sr", "Sr", "Sr", "Sr", "Sr", "Sr"], "positions_angstrom": [[3.091, -5.038, 5.5], [9.096, 0.386, 5.5], [6.094, -2.326, 5.5], [2.048, -2.326, 5.5], [8.052, 3.098, 5.5], [5.05, 0.386, 5.5], [1.004, 0.386, 5.5], [10.139, -2.326, 5.5], [7.137, -5.038, 5.5], [5.259, -4.204, 5.746], [11.263, 1.22, 5.746], [8.261, -1.492, 5.746], [4.216, -1.492, 5.746], [10.22, 3.932, 5.746], [7.218, 1.22, 5.746], [3.172, 1.22, 5.746], [12.307, -1.492, 5.746], [9.305, -4.204, 5.746], [4.266, -3.03, 7.317], [10.27, 2.395, 7.317], [7.268, -0.317, 7.317], [3.222, -0.317, 7.317], [12.357, -3.03, 7.317], [6.224, 2.395, 7.317], [5.309, -5.742, 7.317], [11.314, -0.317, 7.317], [8.312, -3.03, 7.317], [3.265, -4.971, 7.6], [9.269, 0.453, 7.6], [6.267, -2.259, 7.6], [2.222, -2.259, 7.6], [8.226, 3.165, 7.6], [5.224, 0.453, 7.6], [1.178, 0.453, 7.6], [10.313, -2.259, 7.6], [7.311, -4.971, 7.6], [2.28, -3.793, 9.179], [8.285, 1.631, 9.179], [5.283, -1.081, 9.179], [1.237, -1.081, 9.179], [10.372, -3.793, 9.179], [4.239, 1.631, 9.179], [3.324, -6.505, 9.179], [9.328, -1.081, 9.179], [6.326, -3.793, 9.179], [4.317, -3.011, 9.493], [10.322, 2.416, 9.491], [7.319, -0.297, 9.492], [3.275, -0.293, 9.489], [12.411, -3.006, 9.491], [6.279, 2.418, 9.49], [5.362, -5.721, 9.492], [11.366, -0.301, 9.494], [8.364, -3.012, 9.491], [4.381, -4.545, 11.082], [10.377, 0.876, 11.062], [7.377, -1.837, 11.065], [3.332, -1.83, 11.06], [9.351, 3.598, 11.072], [6.342, 0.886, 11.073], [2.306, 0.89, 11.077], [11.439, -1.829, 11.087], [8.441, -4.536, 11.075], [2.342, -3.774, 11.384], [8.351, 1.66, 11.381], [5.346, -1.052, 11.38], [1.314, -1.044, 11.38], [10.464, -3.759, 11.392], [4.327, 1.67, 11.388], [3.405, -6.476, 11.398], [9.394, -1.065, 11.387], [6.396, -3.773, 11.388], [2.393, -5.292, 12.964], [8.391, 0.099, 12.954], [5.379, -2.59, 12.953], [1.371, -2.599, 12.958], [7.418, 2.846, 12.96], [4.396, 0.127, 12.963], [0.371, 0.14, 12.965], [9.475, -2.574, 12.968], [6.491, -5.278, 12.962], [4.424, -4.51, 13.182], [10.395, 0.892, 13.146], [7.401, -1.83, 13.153], [3.366, -1.813, 13.146], [9.445, 3.605, 13.174], [6.405, 0.892, 13.177], [2.403, 0.91, 13.175], [11.496, -1.793, 13.195], [8.523, -4.49, 13.174], [7.706, 2.613, 15.686], [9.281, -1.45, 15.609], [12.165, 1.594, 15.564], [5.01, -0.793, 15.617], [13.726, -2.482, 15.698], [6.591, -4.858, 15.678], [2.982, 0.884, 19.382], [4.517, -3.192, 19.355], [7.34, -0.006, 19.377], [10.186, 3.153, 19.387], [8.917, -4.055, 19.395], [11.738, -0.915, 19.36], [0.505, 0.291, 22.864], [2.071, -3.777, 22.864], [4.899, -0.613, 22.864], [7.727, 2.551, 22.864], [6.464, -4.681, 22.864], [9.293, -1.517, 22.864], [5.32, 1.798, 26.366], [6.885, -2.27, 26.366], [9.714, 0.894, 26.366], [2.492, -1.366, 26.366], [11.279, -3.174, 26.366], [4.057, -5.434, 26.366]]}, "structure_relaxed_by_DFT": {"cell_angstrom": [[3.131, -8.136, 0.0], [10.05, 5.424, 0.0], [0.0, 0.0, 31.866]], "elements": ["C", "C", "C", "C", "C", "C", "C", "C", "C", "Mo", "Mo", "Mo", "Mo", "Mo", "Mo", "Mo", "Mo", "Mo", "C", "C", "C", "C", "C", "C", "C", "C", "C", "Mo", "Mo", "Mo", "Mo", "Mo", "Mo", "Mo", "Mo", "Mo", "C", "C", "C", "C", "C", "C", "C", "C", "C", "Mo", "Mo", "Mo", "Mo", "Mo", "Mo", "Mo", "Mo", "Mo", "C", "C", "C", "C", "C", "C", "C", "C", "C", "Mo", "Mo", "Mo", "Mo", "Mo", "Mo", "Mo", "Mo", "Mo", "C", "C", "C", "C", "C", "C", "C", "C", "C", "Mo", "Mo", "Mo", "Mo", "Mo", "Mo", "Mo", "Mo", "Mo", "Sr", "Sr", "Sr", "Sr", "Sr", "Sr", "Sr", "Sr", "Sr", "Sr", "Sr", "Sr", "Sr", "Sr", "Sr", "Sr", "Sr", "Sr", "Sr", "Sr", "Sr", "Sr", "Sr", "Sr"], "positions_angstrom": [[3.091, -5.038, 5.5], [9.096, 0.386, 5.5], [6.094, -2.326, 5.5], [2.048, -2.326, 5.5], [8.052, 3.098, 5.5], [5.05, 0.386, 5.5], [1.004, 0.386, 5.5], [10.139, -2.326, 5.5], [7.137, -5.038, 5.5], [5.259, -4.204, 5.746], [11.263, 1.22, 5.746], [8.261, -1.492, 5.746], [4.216, -1.492, 5.746], [10.22, 3.932, 5.746], [7.218, 1.22, 5.746], [3.172, 1.22, 5.746], [12.307, -1.492, 5.746], [9.305, -4.204, 5.746], [4.266, -3.03, 7.317], [10.27, 2.395, 7.317], [7.268, -0.317, 7.317], [3.222, -0.317, 7.317], [12.357, -3.03, 7.317], [6.224, 2.395, 7.317], [5.309, -5.742, 7.317], [11.314, -0.317, 7.317], [8.312, -3.03, 7.317], [3.265, -4.971, 7.6], [9.269, 0.453, 7.6], [6.267, -2.259, 7.6], [2.222, -2.259, 7.6], [8.226, 3.165, 7.6], [5.224, 0.453, 7.6], [1.178, 0.453, 7.6], [10.313, -2.259, 7.6], [7.311, -4.971, 7.6], [2.28, -3.793, 9.179], [8.285, 1.631, 9.179], [5.283, -1.081, 9.179], [1.237, -1.081, 9.179], [10.372, -3.793, 9.179], [4.239, 1.631, 9.179], [3.324, -6.505, 9.179], [9.328, -1.081, 9.179], [6.326, -3.793, 9.179], [4.315, -3.011, 9.487], [10.319, 2.417, 9.487], [7.317, -0.297, 9.486], [3.271, -0.293, 9.487], [12.409, -3.007, 9.488], [6.276, 2.419, 9.488], [5.362, -5.721, 9.488], [11.365, -0.3, 9.487], [8.363, -3.012, 9.487], [4.358, -4.55, 11.077], [10.359, 0.869, 11.067], [7.357, -1.841, 11.07], [3.313, -1.838, 11.064], [9.326, 3.593, 11.068], [6.32, 0.878, 11.069], [2.279, 0.882, 11.073], [11.411, -1.833, 11.079], [8.411, -4.545, 11.074], [2.328, -3.778, 11.362], [8.341, 1.657, 11.36], [5.332, -1.057, 11.358], [1.297, -1.052, 11.364], [10.436, -3.764, 11.369], [4.304, 1.66, 11.368], [3.386, -6.479, 11.37], [9.378, -1.068, 11.362], [6.382, -3.773, 11.364], [2.373, -5.292, 12.958], [8.37, 0.089, 12.944], [5.355, -2.593, 12.943], [1.348, -2.616, 12.952], [7.4, 2.843, 12.961], [4.38, 0.114, 12.952], [0.355, 0.138, 12.965], [9.45, -2.57, 12.959], [6.475, -5.281, 12.964], [4.424, -4.514, 13.161], [10.388, 0.889, 13.14], [7.392, -1.824, 13.146], [3.358, -1.816, 13.136], [9.42, 3.618, 13.156], [6.398, 0.905, 13.152], [2.384, 0.915, 13.166], [11.499, -1.8, 13.167], [8.51, -4.5, 13.166], [7.679, 2.595, 15.746], [9.258, -1.446, 15.621], [12.141, 1.594, 15.589], [4.947, -0.763, 15.64], [13.691, -2.478, 15.76], [6.518, -4.8, 15.729], [2.96, 0.837, 19.338], [4.491, -3.237, 19.316], [7.304, -0.039, 19.328], [10.164, 3.097, 19.332], [8.891, -4.082, 19.347], [11.713, -0.958, 19.313], [0.517, 0.293, 22.833], [2.082, -3.775, 22.833], [4.911, -0.611, 22.833], [7.739, 2.553, 22.833], [6.476, -4.679, 22.833], [9.304, -1.515, 22.833], [5.332, 1.799, 26.335], [6.897, -2.269, 26.335], [9.725, 0.895, 26.335], [2.503, -1.365, 26.335], [11.291, -3.173, 26.335], [4.069, -5.433, 26.335]]}, "work_of_adhesion_is_capped": "The calculated work to part is larger than the metal's own work of cohesion, so the work of adhesion is the latter. The work to part is the interface's, and a margin of under about 0.1 J/m² doesn't settle which would break first.", "run_times": ["search of a film's placings with PET-MAD (114 atoms): 144 s on 16 vCPUs (AMD EPYC).", "r²SCAN+rVV10 relaxation of a slab, 5 runs (24 to 114 atoms): 21 to 121 s each on 16 vCPUs (AMD EPYC)."]}